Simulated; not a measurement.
{"formula": "Pb3Cu2I8", "space_group": "C2/m", "property": "relaxed structure and formation energy", "method": {"name": "r²SCAN+rVV10", "program": "dft", "known_error": "On layered crystals in our tests, it missed measured formation enthalpies by 0.08 eV per atom and volumes by 1.9% on average. Its competing phases and elements may have used any of our builds. Put on one zero, their energies agreed within 0.13 meV per atom in nine of ten, but about one magnetic run in fifty ended in another state."}, "notes": ["A learned potential took the relaxation's first steps, and DFT finished it. No distortion of lower symmetry was looked for, except any that an order of spins or orbitals brings, so the crystal may be unstable against one.", "The values with spin–orbit coupling rest on a further run, with no atom moved. All the others leave it out. In our tests on four compounds of Pb, formation energies lay 0.12 eV per atom below measured enthalpies on average without the coupling, and 0.03 below with it.", "The hull is built from a list of measured and predicted phases of these elements, in the same method. Most of those were relaxed by a learned potential and then loosely by DFT, which in a few left the potential's cell as it was.", "In our tests the cohesive energies of 22 transition metals missed by 0.4 eV per atom on average, and a compound carries its elements' errors in proportion.", "Without spin–orbit coupling, which lowers free atoms of Tl, Pb, Bi and Po, the cohesive energy is too high.", "A label such as Pb1 counts that element's sites, in the structure's order.", "The formation energy is relative to fcc Pb, fcc Cu and solid I₂.", "Our list of phases has no other structure of this formula, so none was compared.", "r²SCAN binds monovalent Cu in halides too weakly against divalent Cu and the metal, by 0.3 to 0.5 eV for each Cu atom in our tests against measurement. So it makes the real CuCl, CuBr and CuI unstable, and halides with less Cu too stable.", "r²SCAN+rVV10 puts Cu's and Ag's filled d levels too high, so such a compound's gap is typically 1 to 2 eV too narrow, and can close.", "With spin–orbit coupling a gap in r²SCAN+rVV10 is usually too narrow, so it needn't be nearer the real one than the gap without."], "structure": {"cell": {"a": 15.21, "b": 8.964, "c": 7.748, "beta": 109.91}, "sites": [["Pb", "2a", 0, 0, 0], ["Pb", "4h", 0, 0.2557, 0.5], ["Cu", "4i", 0.4056, 0, 0.9366], ["I", "4i", 0.1329, 0, 0.7513], ["I", "4i", 0.3672, 0, 0.2315], ["I", "8j", 0.1306, 0.2593, 0.2484]], "relaxed_in": "r²SCAN+rVV10", "before_relaxation": {"source": "a calculated one from the Alexandria database", "space_group": "C2/m", "cell": {"a": 16.546, "b": 9.146, "c": 7.888, "beta": 107.93}, "sites": [["Pb", "2a", 0, 0, 0], ["Pb", "4h", 0, 0.2566, 0.5], ["Cu", "4i", 0.4107, 0, 0.9418], ["I", "4i", 0.1198, 0, 0.7389], ["I", "4i", 0.3784, 0, 0.2398], ["I", "8j", 0.1189, 0.2607, 0.2366]]}}, "values": {"formation_energy_eV_per_atom": -0.532, "energy_above_hull_meV_per_atom": 35, "cohesive_energy_eV_per_atom": 2.78, "band_gap_eV": 2.25, "gap_is_direct": false, "least_direct_gap_eV": 2.28, "density_g_per_cm3": 5.9, "volume_Å3_per_atom": 38.2, "magnetic_order": "none", "formation_energy_with_spin_orbit_eV_per_atom": -0.468, "band_gap_with_spin_orbit_eV": 1.65, "least_direct_gap_with_spin_orbit_eV": 1.65, "dimensions_of_bonding": 2, "is_polar": false, "nearest_neighbours_Å": {"Cu–I": 2.54, "Pb–I": 3.22}, "neighbours": {"Pb1": "6 I at 3.23 Å [PbI₆ octahedron]", "Pb2": "6 I (4 at 3.22 and 2 at 3.23 Å) [PbI₆ octahedron, angles 88 to 94°]", "Cu": "3 I at 2.54 Å and 1 Cu at 2.70 Å [CuI₃, with angles of 116°]", "I1": "3 Pb at 3.23 Å", "I2": "1 Cu at 2.54 Å and 2 Pb at 3.22 Å", "I3": "1 Cu at 2.54 Å and 2 Pb at 3.22 and 3.23 Å"}, "lowest_mixture_of_other_formulas": [{"formula": "PbI2", "space_group": "P6_3mc", "share_of_atoms": 0.692, "formation_energy_eV_per_atom": -0.732, "structure_is_from": "the Materials Project"}, {"formula": "Cu4I5", "space_group": "I-4", "share_of_atoms": 0.277, "formation_energy_eV_per_atom": -0.215, "structure_is_from": "OQMD"}, {"formula": "Cu", "share_of_atoms": 0.031}], "energy_above_that_mixture_meV_per_atom": 35}, "notes_on_the_results": {"notes": ["Through its 6 I, each Pb shares edges with 4 Pb, and corners with 4 Cu. Through its 3 I, Cu shares corners with 6 Pb.", "The strongest bonds, judged by their lengths, form layers, and the shortest contact between those is Cu–I at 3.90 Å.", "No moments survive from a start with parallel spins.", "The band gap is indirect, from a point near k = (1, 0.25, 0) to the zone-boundary point k = (1, 0, 0). At their nearest, the two edges' k-points lie 0.18 Å⁻¹ apart. The least direct gap lies at the zone-boundary point k = (1, 0, 0). Here k is in the reciprocal axes of the conventional cell."]}, "run_times": {"relaxation_and_ground_state": ["The learned potential PET-MAD, first guess at the structure, which DFT may not use (13 atoms): 14 s on 4 vCPUs (AMD EPYC).", "r²SCAN+rVV10 single point, 2 runs (13 atoms): 21 s (16 k-points) and 41 s (24 k-points, spin-polarised) on 4 vCPUs (Intel Xeon).", "r²SCAN+rVV10 relaxation, 2 runs (13 atoms): 26 s (24 k-points, 7 steps) and 26 s (96 k-points, 2 steps) on 16 vCPUs (Intel Xeon).", "r²SCAN+rVV10 single point with band energies, 2 runs (13 atoms, 24 k-points): 13 s (bands at 38 k-points) and 23 s (bands at 65 k-points) on 16 vCPUs (Intel Xeon).", "r²SCAN+rVV10 single point with band energies (13 atoms, 24 k-points, bands at 11 k-points): 30 s on 4 vCPUs (Intel Xeon).", "r²SCAN+rVV10+SOC single point with band energies, 2 runs (13 atoms, 16 k-points): 28 s (bands at 11 k-points) and 30 s (with a search for the band edges over many further k-points) on 16 vCPUs (Intel Xeon).", "Together these used 46 vCPU-minutes."]}}